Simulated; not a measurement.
{"formula": "Ru2VGa", "space_group": "Fm-3m", "property": "Seebeck coefficient against doping and temperature", "of": {"carriers": "holes"}, "method": {"name": "Boltzmann equation at a constant relaxation time, on r²SCAN's bands with spin–orbit coupling", "program": "The DFT code and BoltzTraP2 26.3.1", "known_error": "In our tests on six undoped semimetals at 300 K, it had the wrong sign in four, and missed the measured coefficients by 9 to 177 μV/K. In later tests with the DFT code on ScAs and WSi₂, whose bands overlap by over 1 eV, it had the right signs, and missed their small coefficients by up to 7 μV/K. Our only test on a doped crystal whose bands overlap by over 0.1 eV in r²SCAN was Cu₃SbSe₄, which is really a semiconductor, and there it missed measured coefficients by up to 340 μV/K."}, "notes": ["Each mass is that of one parabolic band with as many holes and the same conductivity or Seebeck coefficient. Those are of the holes alone, and count the undoped crystal's own among them.", "While one sign of carrier conducts, the coefficient depends on how the relaxation time changes with energy, and not on its length. The second set of values has scattering in proportion to the density of states, which in doped crystals missed measurements by more, nearly always falling short, and sometimes had the wrong sign. Among undoped semimetals it had the measured sign in CoSi, NbP, NbAs, TaAs and ScAs, but on r²SCAN's bands not in Fe₂VAl.", "Doping only moves the Fermi level in the static crystal's bands, which is crude at 10²¹ per cm³. Phonon drag and polarons are left out, and whether the crystal can be so doped or so heated isn't calculated."], "caution": "Some of these results are doubtful; see the notes after them.", "values": {"net_doping_per_cm3": [1e+18, 1e+19, 1e+20, 1e+21], "seebeck_coefficient_microvolt_per_K": {"300 K": [1, 1, 1, 5], "600 K": [2, 2, 3, 10], "900 K": [5, 5, 6, 17]}, "seebeck_coefficient_with_scattering_by_density_of_states_microvolt_per_K": {"300 K": [11, 11, 11, 12], "600 K": [22, 22, 22, 23], "900 K": [32, 32, 31, 29]}, "conductivity_over_relaxation_time_1e18_per_ohm_m_s": {"300 K": [92, 92, 92, 95], "600 K": [93, 93, 93, 97], "900 K": [96, 96, 96, 100]}, "undoped_seebeck_coefficient_microvolt_per_K": {"300 K": 1, "600 K": 2, "900 K": 5}, "undoped_seebeck_coefficient_with_scattering_by_density_of_states_microvolt_per_K": {"300 K": 11, "600 K": 22, "900 K": 32}, "undoped_conductivity_over_relaxation_time_1e18_per_ohm_m_s": {"300 K": 92, "600 K": 93, "900 K": 96}, "undoped_carriers_of_each_sign_per_cm3": {"300 K": 9.2e+20, "600 K": 9.7e+20, "900 K": 1.1e+21}, "fermi_level_below_the_valence_band_top_eV": {"300 K": [0.46, 0.46, 0.47, 0.57], "600 K": [0.47, 0.47, 0.48, 0.57], "900 K": [0.47, 0.47, 0.48, 0.58]}, "conductivity_mass_in_electron_masses": {"300 K": [0.49, 0.49, 0.5, 0.53], "600 K": [0.5, 0.5, 0.51, 0.54], "900 K": [0.52, 0.52, 0.53, 0.56]}, "seebeck_mass_in_electron_masses": {"300 K": [0.83, 0.83, 0.83, 0.86], "600 K": [0.84, 0.84, 0.84, 0.87], "900 K": [0.86, 0.86, 0.86, 0.9]}, "highest_power_factor_over_relaxation_time_1e10_W_per_m_K2_s": {"300 K": 0.22, "600 K": 1.0, "900 K": 2.9}, "doping_at_that_power_factor_per_cm3": {"300 K": 1e+21, "600 K": 1e+21, "900 K": 1e+21}, "seebeck_coefficient_at_that_power_factor_microvolt_per_K": {"300 K": 5, "600 K": 10, "900 K": 17}, "overlap_of_these_bands_eV": 0.77}, "structure": {"cell": {"a": 5.973}, "sites": [["Ru", "8c", 0.25, 0.25, 0.25], ["V", "4a", 0, 0, 0], ["Ga", "4b", 0.5, 0.5, 0.5]], "relaxed_in": "r²SCAN", "starting_structure": "a calculated one from the Materials Cloud three-dimensional crystals database, as copied in the data set Massive Atomic Diversity"}, "ground_state": {"method": "r²SCAN", "program": "dft", "energy_above_hull_meV_per_atom": 0, "magnetic_order": "none"}, "notes_on_the_results": {"notes": ["The undoped crystal's own electrons and holes change the coefficient by 10 μV/K or more up to 10²¹ per cm³ at 300 K, up to 10²¹ at 600 K and up to 10²¹ at 900 K, and the second set's often at heavier doping and lower temperature too. Those values hang on the overlap, and on giving electrons and holes the same relaxation time. HSE06 gives these bands no gap.", "The bands have an overlap of 0.77 eV, against an overlap of 0.72 eV without spin–orbit coupling. A narrow gap or an overlap can change much with the method, and these results with it.", "Within 0.3 eV of their top, the valence bands have maxima at Γ (one valley) and at Γ (one valley, shared by 2 bands, 0.08 eV lower).", "BoltzTraP2 interpolated the bands from 342 k-points that symmetry leaves distinct, and misses further points in and around the overlap by about 1 meV.", "If the real crystal has a gap, even HSE06 may leave it too narrow or closed, since the structure was relaxed without one, which can move the bonds that set it.", "The undoped values hang on the overlap, and the coefficient above all on the assumption that electrons and holes have the same relaxation time.", "The highest power factor is sought among the dopings of 10¹⁷ to 10²¹ per cm³ that give the coefficient the carriers' own sign, and leave the Fermi level within 0.5 eV of the overlap. At 300, 600 and 900 K it is still rising at one of those limits. At 300, 600 and 900 K its coefficient is under 100 μV/K in size, so the carriers' own conduction of heat would leave a poor thermoelectric."]}, "run_times": {"this_property": ["r²SCAN+SOC single point with band energies (4 atoms, 1,024 k-points, bands at 35 k-points): 12 s on 4 vCPUs (AMD EPYC).", "r²SCAN+SOC single point with band energies, 2 runs (4 atoms, 1,024 k-points): 10 s (bands at 194 k-points) and 11 s (bands at 149 k-points) on 16 vCPUs (AMD EPYC).", "BoltzTraP2, band interpolation and Boltzmann transport (4 atoms, 9 bands, 342 irreducible k-points): 13 s on 4 vCPUs (AMD EPYC).", "BoltzTraP2, band interpolation and search for valleys (4 atoms, 9 bands, 342 irreducible k-points): 7 s on 4 vCPUs (AMD EPYC).", "Together these used 7.7 vCPU-minutes."]}}